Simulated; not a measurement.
{"formula": "MoC", "space_group": "P-6m2", "property": "electric field gradients and quadrupole couplings", "method": {"name": "r²SCAN", "program": "dft", "known_error": "In our tests on 74 crystals, 83 quadrupole couplings of various elements lay typically 10% from the measured ones, and within 25% four times in five, though small ones can be far off."}, "notes": ["The gradients are for atoms at rest. Vzz is the tensor's principal value of largest size. A coupling is the size of eQVzz/h, for the isotope's tabulated quadrupole moment Q (Stone, IAEA, INDC(NDS)-0833, 2021)."], "caution": "Some of these results are doubtful; see the notes after them.", "values": {"sites": {"Mo": {"Vzz_1e21_V_per_m2": -8.01, "asymmetry": 0.0, "Vzz_axis": "along c", "isotope": "95Mo", "quadrupole_coupling_size_MHz": 4.26, "highest_NQR_line_MHz": 1.28}, "C": {"Vzz_1e21_V_per_m2": 0.1, "asymmetry": 0.0}}}, "structure": {"cell": {"a": 2.911, "c": 2.817}, "sites": [["Mo", "1a", 0, 0, 0], ["C", "1d", "1/3", "2/3", 0.5]], "relaxed_in": "r²SCAN", "starting_structure": "a calculated one from the Materials Project"}, "ground_state": {"method": "r²SCAN", "program": "dft", "energy_above_hull_meV_per_atom": 0, "magnetic_order": "none"}, "notes_on_the_results": {"notes": ["By Löwdin's projections, Mo's d orbitals hold 4.93 electrons, and dxy + dx²−y² − (dxz + dyz)/2 − dz² is +0.06, with z along the axis of Vzz. These counts move charge from anions to cations, so they compare only between sites with like neighbours, and to about 0.03 electron. A positive imbalance makes Vzz more positive, but uneven p orbitals, which aren't counted, often outweigh it.", "At C, a coarser mesh of k-points may change the gradient by up to a quarter, or by 0.04 × 10²¹ V/m² where it is small."]}, "run_times": {"this_property": ["r²SCAN single point with electric field gradients, 2 runs (2 atoms): 10 s (22,736 k-points) and 21 s (57,760 k-points) on 4 vCPUs (Intel Xeon).", "r²SCAN single point (2 atoms, 12,696 k-points): 10 s on 4 vCPUs (AMD EPYC).", "Together these used 2.7 vCPU-minutes."]}}